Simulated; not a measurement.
{"formula": "Hf4CuC3", "space_group": "P6_3/mmc", "property": "optical response and colour of a metal", "method": {"name": "r²SCAN", "program": "dft", "known_error": "In our tests on 21 metals, its reflectance near 633 nm missed the measured one by 4 percentage points in the median, but by 19 to 28 in copper, TiN and AuAl₂, and in an earlier test by 38 in VN."}, "notes": ["The spectrum is that of independent particles, without local fields or spin–orbit coupling. The free electrons' damping isn't calculated, but taken as 0.1 eV. The transitions between bands are smeared by 0.1 eV, and their lifetimes, which would smooth peaks and dips, are left out.", "A reflectance is a flat surface's at normal incidence, and the colour is that of its mirror reflection in daylight. They and ε are means over polarisations. The film is free-standing and has that mean ε, and the sunlight is AM1.5G. The sphere is far smaller than the wavelength, and a value for a range is a mean over photon energy.", "The lowest plasmon is taken as the first energy at which ε₁ rises through zero with an ε₂ under 2, or under 5 if that zero is sharp. The strongest peak of energy loss can lie far higher. Over 8 eV ε₁ often grazes zero, so the plasmon can be many eV wide, and another zero could have counted. Its energy hasn't been tested against measurement."], "values": {"unscreened_plasma_energy_of_free_electrons_eV": 3.17, "least_unscreened_plasma_energy_over_polarisations_eV": 2.74, "polarisation_of_plasmon_and_onset": "across c", "lowest_plasmon_eV": 16.38, "interband_onset_eV": null, "reflectance_percent": {"450 nm": 45, "550 nm": 47, "633 nm": 48, "650 nm": 48}, "permittivity_at_633_nm": {"ε1": 2.1, "ε2": 17}, "interband_ε2": {"0.5 eV": 42, "0.75 eV": 35, "1 eV": 25, "1.25 eV": 31, "1.5 eV": 27, "2 eV": 16, "3 eV": 11, "5 eV": 8.0}, "colour_CIELAB": {"L*": 74, "a*": -1, "b*": 2, "C*": 2}, "sunlight_absorbed_by_an_opaque_piece_percent": 47, "daylight_through_a_10_nm_film_percent": 29, "width_of_hyperbolic_range_eV": 0.0, "absorption_of_a_small_sphere_in_water_um2_per_um3": {"400 to 700 nm": 17, "700 to 1350 nm": 5.5}, "mean_interband_ε2_from_800_to_2500_nm": 32}, "structure": {"cell": {"a": 3.289, "c": 23.772}, "sites": [["Hf", "4e", 0, 0, 0.1651], ["Hf", "4f", "1/3", "2/3", 0.0547], ["Cu", "2c", "1/3", "2/3", 0.25], ["C", "2a", 0, 0, 0], ["C", "4f", "1/3", "2/3", 0.6145]], "relaxed_in": "r²SCAN", "starting_structure": "a calculated one from the Open Quantum Materials Database"}, "ground_state": {"method": "r²SCAN", "program": "dft", "energy_above_hull_meV_per_atom": 86, "magnetic_order": "none"}, "notes_on_the_results": {"notes": ["The free electrons' plasma energy is 3.17 eV (3.4 across c and 2.7 along c). The plasmon is given for light polarised across c, where the crystal conducts best. That polarisation's ε₁ first rises through zero at 0.92 eV, but with an ε₂ of 27 that is too damped to count as a plasmon. The lowest zero that is sharp, or has little loss, is the plasmon at 16.38 eV.", "For light polarised across c, the ε₂ of the transitions between bands is already over 1 at 0.3 eV, the lowest energy that is looked at, so no onset is given. A clear window, in which it stays under 1 just above the plasmon, is looked for only where the plasmon lies under 5 eV.", "At 633 nm, by axis, ε is 1.5 + 12i across c and 3.4 + 26i along c. Depending on the polarisation, it reflects 43% across c and 56% along c, a contrast of 13 points.", "The absorption of a small sphere of it in water has no strong, clear peak between 0.5 and 5 eV, but rises to 48 μm² per μm³ by 5 eV. The sphere's plasmon needs ε₁ near −3.5 and a small ε₂.", "From 3.61 eV to 4.45 eV, ε₁ is negative for one polarisation and positive for another, and that is the widest of several such stretches. But to count as hyperbolic it has to be larger in size than ε₂ in both, and no such range is 0.05 eV wide. Within that stretch it comes nearest at 4.04 eV, where ε is −1.9 + 9.0i across c and 2.6 + 8.6i along c."]}, "run_times": {"this_property": ["r²SCAN single point with independent-particle optics (16 atoms, 338 k-points, 245 bands, k·p interpolation between the k-points): 7.1 min on 4 vCPUs (Intel Xeon)."]}}